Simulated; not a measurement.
{"formula": "Cs2SiAs2", "space_group": "Ibam", "property": "phonon spectrum", "method": {"name": "harmonic phonons by finite displacements in r²SCAN+rVV10", "program": "Our DFT code for the forces and phonopy 4.13 for the interpolation, with our own scripts for the force constants and sums", "known_error": "In our tests of r²SCAN, 11 of 136 crystals with a measured structure had an imaginary mode, and in 7 crystals whose lowest mode was at 20i to 73i cm⁻¹, VASP's lay within 9 cm⁻¹ of it."}, "notes": ["The LO–TO splitting is from Born charges and ε∞ found by perturbation theory in our DFT code with r²SCAN.", "The zone's boundary is listed only where a wave doubles the cell.", "A negative frequency is an imaginary one.", "Wavevectors q are in the reciprocal axes of the conventional cell. After ≡ comes the shortest equivalent one.", "The remaining notes are on the crystal's structure and ground state.", "The gap in r²SCAN+rVV10 is typically 20 to 30% too narrow, by our tests."], "caution": "Some of these results are doubtful; see the notes after them.", "structure": {"cell": {"a": 7.54, "b": 14.451, "c": 6.415}, "sites": [["Cs", "8j", 0.163, 0.3531, 0], ["Si", "4a", 0, 0, 0.25], ["As", "8j", 0.1564, 0.0911, 0]], "relaxed_in": "r²SCAN+rVV10", "starting_structure": "a measured one from the Crystallography Open Database"}, "values": {"has_imaginary_modes": null, "highest_frequency_cm-1": 412, "optical_frequencies_at_gamma_cm-1": [43, 44, 47, 48, 53, 62, 62, 64, 71, 72, 73, 86, 91, 93, 102, 121, 137, 138, 187, 193, 219, 320, 322, 344, 373, 392, 409], "frequencies_at_zone_boundary_cm-1": {"q = (0, 0, 1) ≡ (0, 1, 0)": [-5, 10, 17, 43, 43, 45, 55, 57, 59, 61, 66, 76, 76, 80, 88, 88, 93, 100, 119, 136, 138, 187, 193, 219, 320, 321, 344, 376, 396, 412], "q = (1/2, 1/2, 0)": [30, 31, 35, 43, 44, 46, 46, 46, 55, 63, 64, 70, 80, 80, 88, 89, 95, 102, 118, 136, 139, 187, 193, 219, 320, 322, 344, 376, 390, 412], "q = (1/2, 0, 1/2)": [38, 38, 43, 43, 47, 47, 54, 54, 59, 59, 71, 71, 81, 81, 86, 86, 102, 102, 134, 134, 141, 141, 213, 213, 328, 328, 387, 387, 392, 392], "q = (0, 1/2, 1/2)": [38, 38, 40, 40, 44, 44, 53, 53, 58, 58, 71, 71, 83, 83, 87, 87, 101, 101, 134, 134, 142, 142, 213, 213, 327, 327, 388, 388, 394, 394]}, "dispersion_cm-1": {"(ζ, 0, 0)": {"ζ = 0": [0, 0, 0, 43, 45, 47, 48, 53, 61, 62, 64, 71, 72, 73, 91, 93, 102, 105, 123, 137, 138, 187, 193, 219, 320, 322, 344, 376, 392, 409], "ζ = 1/2*": [25, 30, 41, 41, 44, 44, 46, 49, 53, 63, 66, 72, 74, 80, 88, 90, 96, 102, 119, 136, 139, 186, 193, 219, 320, 321, 344, 376, 390, 412], "ζ = 1": [-5, 10, 17, 43, 43, 45, 55, 57, 59, 61, 66, 76, 76, 80, 88, 88, 93, 100, 119, 136, 138, 187, 193, 219, 320, 321, 344, 376, 396, 412]}, "(0, ζ, 0)": {"ζ = 0": [0, 0, 0, 43, 44, 47, 48, 55, 61, 62, 64, 71, 72, 73, 86, 91, 101, 111, 121, 137, 138, 187, 193, 219, 320, 322, 344, 373, 395, 409], "ζ = 1/2*": [-4, 8, 29, 34, 45, 45, 47, 57, 60, 63, 65, 71, 74, 76, 88, 89, 99, 105, 120, 136, 138, 187, 193, 219, 320, 321, 344, 374, 396, 411], "ζ = 1": [-5, 10, 17, 43, 43, 45, 55, 57, 59, 61, 66, 76, 76, 80, 88, 88, 93, 100, 119, 136, 138, 187, 193, 219, 320, 321, 344, 376, 396, 412]}, "(0, 0, ζ)": {"ζ = 0": [0, 0, 0, 43, 44, 47, 48, 53, 61, 62, 64, 71, 73, 83, 86, 91, 93, 102, 121, 137, 138, 187, 193, 219, 320, 322, 373, 387, 392, 409], "ζ = 1/2*": [31, 38, 39, 40, 41, 51, 54, 56, 56, 62, 70, 71, 82, 83, 87, 88, 101, 102, 133, 134, 142, 142, 213, 213, 327, 327, 389, 390, 390, 396], "ζ = 1": [-5, 10, 17, 43, 43, 45, 55, 57, 59, 61, 66, 76, 76, 80, 88, 88, 93, 100, 119, 136, 138, 187, 193, 219, 320, 321, 344, 376, 396, 412]}}, "density_of_states": {"bin_width_cm-1": 25, "percent_of_modes": [2, 19, 19, 17, 6, 8, 1, 2, 5, 0, 0, 0, 4, 3, 1, 9, 2], "percent_imaginary": "<0.1"}, "mean_frequency_cm-1": null, "zero_point_energy_meV_per_atom": null, "vibrational_entropy_J_per_K_mol_atoms": null, "isochoric_heat_capacity_J_per_K_mol_atoms": null}, "ground_state": {"method": "r²SCAN+rVV10", "program": "our DFT code", "energy_above_hull_meV_per_atom": 0, "magnetic_order": "none"}, "notes_on_the_results": {"notes": ["The force constants are from frozen waves at 5 distinct wavevectors, on a superlattice that is at least 12 Å across. One more wave was calculated, where the interpolation was imaginary.", "It isn't settled whether any mode is imaginary. The lowest calculated mode is 5i cm⁻¹ at the zone-boundary point q = (0, 0, 1) ≡ (0, 1, 0). That mode's stiffness is within the calculation's noise of zero. It has 56% of its kinetic energy on Cs and 37% on As, and moves the atoms mostly along c.", "The optical frequencies at Γ are without the shift of the longitudinal modes, which takes none above the highest.", "The sums over the modes don't count as values, since they need every mode to be real, which is in doubt. With every imaginary mode taken as a real one of the same size, the sums over the zone give a mean frequency of 143 cm⁻¹, a zero-point energy of 26.7 meV per atom, and at 298 K an entropy of 43.3 and a heat capacity of 23.4 J/(K·mol of atoms). The lowest gap in the spectrum runs from 219 to 320 cm⁻¹.", "The dispersion's lines are in the reciprocal axes of the conventional cell, and run from Γ up to the wave that doubles the primitive cell. A point with * is interpolated, which is least sure for the lowest branches, and can make a real mode imaginary. At ζ = 0 the longitudinal modes have their shift for that direction. Here the interpolation may well make the lowest modes too soft."]}, "run_times": {"this_property": ["Our DFT code, r²SCAN+rVV10 single point, 2 runs (10 atoms): 19 s (96 k-points) and 19 s (75 k-points) on 4 vCPUs (AMD EPYC).", "Our DFT code, r²SCAN+rVV10 single point, 51 runs: from 11 s (10 atoms, 96 k-points) to 33 s (20 atoms, 48 k-points) on 16 vCPUs (AMD EPYC), summing to 18 min.", "Our DFT code, r²SCAN DFPT permittivity and Born charges with their ground state (10 atoms, 48 k-points, further k-points of its own for the field's response): 22 s on 16 vCPUs (AMD EPYC).", "phonopy, phonon spectrum and thermal properties from given force constants (10 atoms): 3 s on 4 vCPUs (AMD EPYC).", "phonopy, phonon density of states from given force constants (10 atoms): 2 s on 4 vCPUs (AMD EPYC).", "phonopy, phonon dispersion from given force constants (10 atoms): 2 s on 4 vCPUs (AMD EPYC).", "Together these used 5.1 vCPU-hours."]}}